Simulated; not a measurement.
{"formula": "NdBi2O4Br", "space_group": "P4/mmm", "property": "point defect", "of": {"defect": "interstitial H"}, "method": {"name": "HSE06 supercell at one k-point, with the atoms held where r²SCAN left them after a search in PBEsol, and corrected for its size", "program": "VASP 6.6.1, with our DFT code for the band gap and the permittivities, and pydefect 0.10.1 for the correction", "known_error": "Hydrogen's levels were 0.09 eV from measured ones on average in eight semiconductors."}, "notes": ["Charges from +1 to −1 were calculated, in a supercell of 64 atoms whose images lie 11.2 Å apart. There, at one mean-value k-point, away from Γ, VASP relaxed ten defect structures with PBEsol, and then, with r²SCAN, the best at each charge that the defect held. A relaxation stops, often at its first step in the second functional, once it is predicted to gain under 4 meV more in the first or 8 meV in the second, and that gain is counted. One that runs out of steps may have up to 50 meV left. The size correction (after Kumagai and Oba) uses a static permittivity of 15 to 35 by axis.", "Only its likeliest places were calculated, so a lower one may have been missed. Only the nearest neighbours are listed, so longer bonds may be left out.", "A shallow level's depth isn't the hybrid's own, since the model takes its mass and permittivity from the study in r²SCAN.", "The remaining notes are on the crystal's structure and ground state.", "Nd is calculated as trivalent, with its 4f electrons held in the core, so their moment and levels are left out. Its PAW file is pslibrary's, regenerated with an added f projector that was set by agreement with VASP.", "The gap in r²SCAN is typically 20 to 30% too narrow, by our tests.", "With spin–orbit coupling a gap in r²SCAN is usually too narrow, so it needn't be nearer the real one than the gap without.", "The ground state's values with spin–orbit coupling are our DFT code's without it, plus the changes that VASP finds in r²SCAN, since our DFT code can't add it with our PAW files that hold 4f electrons in the core."], "caution": "Some of these results are doubtful; see the notes after them.", "structure": {"cell": {"a": 3.945, "c": 9.344}, "sites": [["Nd", "1a", 0, 0, 0], ["Bi", "2h", 0.5, 0.5, 0.272], ["O", "4i", 0, 0.5, 0.1571], ["Br", "1b", 0, 0, 0.5]], "relaxed_in": "r²SCAN", "starting_structure": "a measured one from the Crystallography Open Database"}, "values": {"host_band_gap_eV": 2.14, "stable_charges": [1, 0], "transition_levels": [{"charges": "+1/0", "above_valence_band_eV": 2.14, "below_conduction_band_eV": 0.0, "kind": "shallow donor"}]}, "ground_state": {"method": "r²SCAN", "program": "our DFT code", "energy_above_hull_meV_per_atom": 0, "magnetic_order_without_4f_moments": "none"}, "notes_on_the_results": {"notes": ["VASP then ran HSE06 on two of the defect's structures and on the perfect cell, with the atoms held. Those are the states that were stable in r²SCAN or might become so, and the hybrid hasn't tested any other charge. The valence-band top is the perfect cell's highest level, moved by r²SCAN's step from its k-point to the true top, and the gap of 2.1 eV is HSE06's by our DFT code. These values leave out spin–orbit coupling, which narrows the ground state's gap by 0.17 eV. The 4f electrons of Nd are held in the core, so any band edge, level or trapping that they would bring is left out.", "As the Fermi level rises through the gap, the defect's charge goes from +1 to 0. (+1/0) is shallow: no deeper state of its electron was found, and a hydrogen-like model with a calculated band mass of 0.28 free-electron masses binds it by under 0.01 eV. No negative state was found to be stable in the gap.", "Counting from the valence-band top, the study from r²SCAN's energies, in the same gap, has (+1/0) shallow, under 0.01 eV from the conduction-band bottom by a hydrogen-like model.", "At a charge of +1, it has 1 O at 0.99 Å.", "In HSE06 some of the charge is in a band at a charge of 0, so that state is left out.", "These further numbers aren't settled. A state at a charge of 0 isn't counted, since some of the charge is in a band. If it is counted, then by HSE06's own states, at +1 and 0, (+1/0) lies 0.54 eV inside the conduction band. The energy of so spread an electron depends on the cell. At its one k-point, the perfect crystal's lowest empty level lies 0.70 eV above the conduction-band bottom, and the electron gains up to 0.11 eV by exchange with itself.", "The remaining notes are on the crystal's structure and ground state.", "The ground state's band edges weren't searched for again with spin–orbit coupling, so its gap with that may be too wide."]}, "run_times": {"this_property": ["Our DFT code, r²SCAN single point, 2 runs (8 atoms): 5 s (64 k-points) and 6 s (256 k-points) on 4 vCPUs (Intel Xeon).", "Our DFT code, HSE06 single point with band energies (8 atoms, 64 k-points, bands at 1 k-point): 20 s on 16 vCPUs (Intel Xeon).", "Our DFT code, r²SCAN single point with band energies (8 atoms, 128 k-points, bands at 4 k-points): 5 s on 4 vCPUs (AMD EPYC).", "Our DFT code, r²SCAN DFPT Γ-point phonons, permittivity and Born charges with their ground state (8 atoms, 100 k-points, 400-point k-mesh for the field's response in a reduced basis, 1,176-point k-mesh for the sum of the electric susceptibility): 61 s on 16 vCPUs (AMD EPYC).", "pydefect, finite-size charge corrections, 11 runs: 2 to 5 s each on 4 vCPUs (Intel Xeon), summing to 33 s.", "Its runs, timed or not, include those on the perfect crystal, and the semilocal search for the defect's structures."]}}